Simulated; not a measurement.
{"property": "core-level binding energies and their shifts (XPS)", "surface": "bare cubic TaN(100), distorted", "species": "SiH2(NEt2)2 (bis(diethylamino)silane), adsorbed whole. Its Si is bonded to 1 N of the surface; 2 of its H are each bonded to 1 Ta of the surface; 2 of its N are each bonded to 1 Ta of the surface.", "series": ["Core levels after adsorption of the disubstituted silanes, SiH2X2, on bare cubic TaN(100), distorted, changing the group X"], "slab": "The slab was cut from the bulk crystal, with 3 atomic layers. The lowest is held at the bulk's places. The best arrangements from annealing with the learned potential PET-MAD-S were at most 0.01 eV lower in DFT. Here its cell has 48 Ta, 50 N, Si, 22 H and 8 C in all, on 1.54 nm², which makes 0.65 of the added species per nm². Real cubic TaN has vacancies. This perfect, thin slab distorts, which lifts one top N in four and lowers the energy by about 0.17 eV for each top Ta. That pattern is this cell's, not a measured one, and an adsorbate can change it. The clean face is metastable, as a rearranged form of a slab of 64 atoms lies about 0.9 eV lower in r²SCAN+rVV10.", "definition": "A binding energy is the energy that takes one electron out of that atom's core shell, with the other electrons relaxed and the nuclei held, as in the main line of an X-ray photoelectron spectrum (XPS). It counts from the Fermi level. For a shift from a gas, the clean face's work function is added. A shift is this line less the other, so that a positive one is a higher binding energy. Its initial-state part is the change in the depth of the shell's Kohn–Sham level without a hole, and its final-state part is the rest, which is negative where the hole is better screened. Satellites, multiplets and vibrations are left out.", "method": "Plane-wave PAW DFT in VASP 6.6.1, in r²SCAN, RPBE and PBEsol, all on that one structure, with a cutoff of 450 eV, real-space projectors, Gaussian smearing of 0.15 eV, a Γ-centred 3×3 mesh, and the Coulomb kernel cut off across the vacuum. The PAW files are Ta_pv, N_GW, Si_GW, H and C. Each energy is the difference of two self-consistent total energies, with and without the hole (ΔSCF). The hole is spherical and has no spin, and the rest of the core is frozen. The runs have no spin. The electron goes to the Fermi level. Our own classical correction, for a charge and its mirror image with the calculated dipole, takes out the repulsion of the hole's periodic images. Charges are Bader's, from critic2, and count the hole's own. They're only a rough guide to a shift, since a hole makes its atom's basin swell, and the border between two atoms of one element moves easily. So a species' gain of Bader electrons overstates what the hole draws from the slab, most of all where its atom is bonded to the surface. A bond here is a distance within about 0.4 Å of the sum of two covalent radii.", "scale": "The calculation gives only differences, so each functional is made to match one measured line of each element, which no shift depends on: Si 2p3/2 at 107.1 eV in SiH4 gas (our estimate from the 107.3 eV that Ozaki et al., 2016 give for Si 2p, which we take for the doublet's centre); N 1s at 405.52 eV in NH3 gas (as given by Jana and Herbert, 2023); C 1s at 290.84 eV in CH4 gas (as given by Wang and Chong, 2025); Ta 4f7/2 at 21.6 eV from the Fermi level in tantalum (as given by the X-Ray Data Booklet).", "known_errors": "Our lab check was on faces of metals, clean and with atoms or small molecules. r²SCAN missed 19 measured shifts of the substrate's own top atoms by 0.07 eV on average, or 20% of their mean size (RPBE by 0.06 eV and PBEsol by 0.06 eV), and by 0.1 at most, and had the right sign in 15 of the 15 of 0.2 eV or more. It missed 34 binding energies by 0.20 eV on average, or 0.05% (RPBE by 0.26 eV and PBEsol by 0.27 eV), and by 0.7 at most. In a change of those from one species or surface to another it missed by 0.29 eV, or 23% of the changes' mean size. That met our own marks. It had no case like this one, with such a species on this sort of substrate, so these values' errors may be larger. The scale of Ta is set in a metallic crystal, and carries over to other materials less well. On such scales r²SCAN's binding energies of gases were off from measurements by -0.1 to +0.1 eV for Sn, -1.2 to -0.3 eV for Ti, -1.1 to -0.3 eV for Cr, +0.3 to +0.4 eV for Fe and +0.2 to +0.9 eV for Co (at most 0.3%), and no other element was tested. A distance between such a line and another element's has that error too, and shifts between like compounds should be surer. On the molecules by which we chose the PAW files, r²SCAN's shifts differed on average from those of all-electron PySCF, whose whole core relaxes, by 0.18 eV for Si (7%; 6 molecules; 0.11 eV in the final-state part alone), 0.04 eV for N (1%; 8 molecules; 0.02 eV in the final-state part alone), 0.05 eV for C (1%; 10 molecules; 0.03 eV in the final-state part alone) and 0.19 eV for Ta (6%; 3 molecules; 0.07 eV in the final-state part alone). In tests on Al, Cu or Ru, a line moved by 0.02 eV on average and 0.07 at most with the holes twice as far apart, at the same coverage (6 holes, in PBEsol); by 0.01 eV on average and 0.02 at most with a finer k-mesh (6 holes, in PBEsol); by 0.04 eV on average and 0.14 at most with a cutoff of 600 eV and exact projectors (6 holes, in r²SCAN). At the top of a tall species the holes' distance moved one by 0.11 eV. No thicker slab of a metal was tested. No shift of a surface species from a free molecule was checked against measurements, and such a one also has the error of the face's vacuum level. The lines are for this coverage, and include the field of the species in the other cells. In three PBEsol tests outside metals, a quarter of the coverage moved a line by 0.14 to 0.37 eV, or 14 to 27% of the species' change to the vacuum level. A line also depends on its structure: bonds 0.02 Å shorter moved one molecule's Hf 4f by 0.22 eV.", "substrate": {"about": "Its own lines are of a hole in a supercell of 128 atoms of the bulk crystal, at the slab's calculated lattice. The scales' crystals have lattices of their own, so even a pure metal's line can differ a little from the one that sets its scale.", "doubt": "Ta's levels in the clean slab's middle lie 0.8 eV higher than the bulk's, from the Fermi level in r²SCAN. So the slab is probably too thin, or too distorted, and its lines and shifts may be off by as much.", "binding_energy_eV": {"Ta 4f7/2": {"r²SCAN": 24.02, "RPBE": 23.92, "PBEsol": 23.89}, "N 1s": {"r²SCAN": 398.42, "RPBE": 398.45, "PBEsol": 398.64}}, "clean_face's_work_function_eV": {"r²SCAN": 3.28, "RPBE": 3.18, "PBEsol": 3.49}, "work_function_with_the_species_in_r²SCAN_eV": 2.5}, "lines": [{"line": "Si 2p3/2", "atom": "Si1", "which_is": "Si in SiH2(NEt2)2, bonded to 2 H and 2 N, and to N of the surface", "atoms_like_it_with_itself": 1, "bond_lengths_ang": {"H": [1.61, 1.62], "N": [1.84, 1.85], "surface N": [1.74]}, "height_over_the_clean_face's_outermost_heavy_atom_ang": 1.2, "binding_energy_eV": {"r²SCAN": 102.24, "RPBE": 102.12, "PBEsol": 102.03}, "shifts": [{"from": "free SiH2(NEt2)2's Si bonded to 2 H and 2 N", "eV": {"r²SCAN": -0.6, "RPBE": -0.73, "PBEsol": -0.54}, "initial-state_part_in_r²SCAN_eV": 1.97, "final-state_part_in_r²SCAN_eV": -2.57}], "in_r²SCAN": {"bader_charge_without_and_with_the_hole_e": [2.88, 2.28], "species'_gain_of_bader_electrons_with_the_hole": 0.76, "correction_for_the_hole's_images_already_included_eV": -0.01}}, {"line": "N 1s", "atom": "N2", "which_is": "N in SiH2(NEt2)2, bonded to 2 C and Si, and to Ta of the surface", "atoms_like_it_with_itself": 2, "bond_lengths_ang": {"C": [1.49, 1.5], "Si": [1.84], "surface Ta": [2.49]}, "height_over_the_clean_face's_outermost_heavy_atom_ang": 1.8, "doubt": "With a hole in every cell the work function is under 2 eV, so the species probably draws too many electrons. In one such test, putting the holes twice as far apart cut those by 30%, and the line by 0.11 eV.", "binding_energy_eV": {"r²SCAN": 399.91, "RPBE": 399.86, "PBEsol": 399.93}, "shifts": [{"from": "the substrate's own line", "eV": {"r²SCAN": 1.49, "RPBE": 1.41, "PBEsol": 1.29}, "initial-state_part_in_r²SCAN_eV": 0.3, "final-state_part_in_r²SCAN_eV": 1.19}, {"from": "free SiH2(NEt2)2's N bonded to 2 C and Si", "eV": {"r²SCAN": -0.35, "RPBE": -0.44, "PBEsol": -0.29}, "initial-state_part_in_r²SCAN_eV": 1.96, "final-state_part_in_r²SCAN_eV": -2.31}], "in_r²SCAN": {"bader_charge_without_and_with_the_hole_e": [-1.47, -1.3], "species'_gain_of_bader_electrons_with_the_hole": 0.48, "correction_for_the_hole's_images_already_included_eV": -0.03}}, {"line": "C 1s", "atom": "C3", "which_is": "C in SiH2(NEt2)2, bonded to 2 H, N and C", "atoms_like_it_with_itself": 4, "bond_lengths_ang": {"H": [1.09, 1.1], "N": [1.5], "C": [1.52]}, "height_over_the_clean_face's_outermost_heavy_atom_ang": 2.6, "doubt": "With a hole in every cell the work function is under 2 eV, so the species probably draws too many electrons. In one such test, putting the holes twice as far apart cut those by 30%, and the line by 0.11 eV.", "binding_energy_eV": {"r²SCAN": 286.83, "RPBE": 286.75, "PBEsol": 286.67}, "shifts": [{"from": "free SiH2(NEt2)2's C bonded to 2 H, N and C", "eV": {"r²SCAN": -1.05, "RPBE": -1.15, "PBEsol": -1.02}, "initial-state_part_in_r²SCAN_eV": 0.83, "final-state_part_in_r²SCAN_eV": -1.88}], "in_r²SCAN": {"bader_charge_without_and_with_the_hole_e": [0.28, -0.76], "species'_gain_of_bader_electrons_with_the_hole": 0.44, "range_of_the_like_atoms'_initial-state_shifts_from_this_one_eV": [-0.09, 0.06], "correction_for_the_hole's_images_already_included_eV": -0.04}}, {"line": "C 1s", "atom": "C4", "which_is": "C in SiH2(NEt2)2, bonded to 3 H and C", "atoms_like_it_with_itself": 4, "bond_lengths_ang": {"H": [1.09, 1.09, 1.09], "C": [1.52]}, "height_over_the_clean_face's_outermost_heavy_atom_ang": 3.8, "doubt": "With a hole in every cell the work function is under 2 eV, so the species probably draws too many electrons. In one such test, putting the holes twice as far apart cut those by 30%, and the line by 0.11 eV.", "binding_energy_eV": {"r²SCAN": 286.45, "RPBE": 286.29, "PBEsol": 286.26}, "shifts": [{"from": "free SiH2(NEt2)2's C bonded to 3 H and C", "eV": {"r²SCAN": -0.47, "RPBE": -0.68, "PBEsol": -0.48}, "initial-state_part_in_r²SCAN_eV": 0.97, "final-state_part_in_r²SCAN_eV": -1.44}], "in_r²SCAN": {"bader_charge_without_and_with_the_hole_e": [0.01, -1.17], "species'_gain_of_bader_electrons_with_the_hole": 0.64, "range_of_the_like_atoms'_initial-state_shifts_from_this_one_eV": [-0.06, 0.12], "correction_for_the_hole's_images_already_included_eV": -0.02}}, {"line": "Ta 4f7/2", "atom": "Ta5", "which_is": "surface Ta bonded to 5 N, and to N of the species", "atoms_like_it_with_itself": 2, "bond_lengths_ang": {"N": [2.14, 2.18, 2.21, 2.22, 2.39], "species N": [2.49]}, "height_over_the_clean_face's_outermost_heavy_atom_ang": -0.6, "binding_energy_eV": {"r²SCAN": 23.83, "RPBE": 23.7, "PBEsol": 23.67}, "shifts": [{"from": "the substrate's own line", "eV": {"r²SCAN": -0.19, "RPBE": -0.22, "PBEsol": -0.22}, "initial-state_part_in_r²SCAN_eV": -0.29, "final-state_part_in_r²SCAN_eV": 0.1}], "in_r²SCAN": {"bader_charge_without_and_with_the_hole_e": [1.81, 1.32], "correction_for_the_hole's_images_already_included_eV": 0.0}}, {"line": "N 1s", "atom": "N6", "which_is": "surface N bonded to 5 Ta, and to Si of the species", "atoms_like_it_with_itself": 1, "bond_lengths_ang": {"Ta": [2.25, 2.38, 2.39, 2.4, 2.41], "species Si": [1.74]}, "height_over_the_clean_face's_outermost_heavy_atom_ang": -0.6, "binding_energy_eV": {"r²SCAN": 397.95, "RPBE": 397.98, "PBEsol": 398.17}, "shifts": [{"from": "the substrate's own line", "eV": {"r²SCAN": -0.47, "RPBE": -0.47, "PBEsol": -0.47}, "initial-state_part_in_r²SCAN_eV": -0.79, "final-state_part_in_r²SCAN_eV": 0.32}], "in_r²SCAN": {"bader_charge_without_and_with_the_hole_e": [-2.01, -1.6], "correction_for_the_hole's_images_already_included_eV": 0.0}}, {"line": "Ta 4f7/2", "atom": "Ta7", "which_is": "surface Ta bonded to H and 5 N", "atoms_like_it_with_itself": 2, "bond_lengths_ang": {"H": [2.03], "N": [2.18, 2.18, 2.24, 2.26, 2.38]}, "height_over_the_clean_face's_outermost_heavy_atom_ang": -0.7, "binding_energy_eV": {"r²SCAN": 23.72, "RPBE": 23.6, "PBEsol": 23.56}, "shifts": [{"from": "the substrate's own line", "eV": {"r²SCAN": -0.3, "RPBE": -0.32, "PBEsol": -0.33}, "initial-state_part_in_r²SCAN_eV": -0.43, "final-state_part_in_r²SCAN_eV": 0.13}], "in_r²SCAN": {"bader_charge_without_and_with_the_hole_e": [1.7, 1.19], "range_of_the_like_atoms'_initial-state_shifts_from_this_one_eV": [0.0, 0.07], "correction_for_the_hole's_images_already_included_eV": 0.0}}], "agreement_of_the_functionals": {"shifts_whose_sign_they_agree_on": 8, "shifts_whose_sign_they_disagree_on": 0, "their_mean_span": "0.12 eV, or 19% of the shifts' mean size"}, "clean_face's_top_atoms'_binding_energies_in_r²SCAN_eV": ["N bonded to 5 Ta, 0.0 Å deep: 397.65", "Ta bonded to 5 N, 0.7 Å deep: 23.85", "N bonded to 5 Ta, 0.6 Å deep: 397.33"], "structure": {"about": "In Å, with z along the outward normal. The atoms with lines are numbered, and the rest of the species and the slab's nearest atoms follow.", "cell_ang": [[12.409, 0.0, 0.0], [0.0, 12.409, 0.0], [0.0, 0.0, 20.0]], "atoms": ["Si1 0.00 0.00 0.00", "N2 1.25 1.20 0.60", "C3 2.37 0.60 1.40", "C4 0.28 2.37 2.64", "Ta5 -1.69 -1.69 -1.82", "N6 -0.01 0.01 -1.74", "Ta7 1.70 -1.64 -1.84", "H -1.14 1.13 0.12", "H 1.15 -1.13 0.05", "C 0.79 2.47 1.21", "C 3.48 1.56 1.76", "H -0.65 1.79 2.67", "H 1.00 1.93 3.32", "H 0.05 3.38 3.00", "H 0.00 2.88 0.58", "H 1.62 3.18 1.15", "H 1.96 0.16 2.31", "H 2.79 -0.21 0.81", "H 3.19 2.31 2.50", "H 3.85 2.11 0.88", "H 4.31 0.99 2.18", "C -2.23 -0.64 2.80", "C -2.40 -0.86 1.30", "N -1.18 -1.30 0.59", "C -0.56 -2.46 1.29", "C -1.49 -3.64 1.51", "H -1.35 -0.01 3.01", "H -2.11 -1.57 3.36", "H -3.10 -0.12 3.19", "H -3.18 -1.61 1.13", "H -2.75 0.06 0.83", "H 0.28 -2.80 0.69", "H -0.15 -2.14 2.25", "H -2.28 -3.44 2.24", "H -2.01 -3.93 0.59", "H -0.92 -4.49 1.87", "Ta -1.72 1.71 -1.83", "N -3.23 -3.13 -1.42", "N 1.53 -1.70 -4.01", "N -1.55 -1.34 -3.97", "N 3.12 -3.12 -1.08", "N -0.01 -3.13 -1.71", "N -3.10 0.01 -1.59", "N 3.19 0.01 -1.56", "Ta 0.17 0.03 -3.98", "N 0.00 3.13 -1.74", "Ta 1.74 1.65 -1.80", "N 3.13 3.19 -1.31", "Ta -1.66 -4.59 -1.88", "Ta -2.96 -3.10 -3.85", "Ta 4.51 -1.67 -1.84", "Ta 2.94 0.01 -3.84", "Ta 4.59 1.66 -1.88", "Ta 1.69 -4.55 -1.87", "Ta 3.19 -3.10 -3.89", "Ta -4.62 -1.52 -1.90", "Ta -0.18 -3.06 -3.95", "N -1.55 1.38 -3.95", "Ta -3.25 0.01 -3.87", "N -3.15 3.15 -1.09"]}, "run_times": ["the ground state of a slab in VASP, in PBEsol and then RPBE and then r²SCAN (129 atoms): 2,819 s on 16 vCPUs (Intel Xeon).", "a core hole of a slab in VASP, in PBEsol and then RPBE and then r²SCAN, 7 runs (129 atoms): 2,791 to 4,559 s each on 16 vCPUs (AMD EPYC, Intel Xeon)."]}